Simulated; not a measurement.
{"formula": "C17H15CdNO6", "space_group": "C2/c", "property": "vacancy", "of": {"defect": "C vacancy", "site": ["C", "8f", 0.12, 0.2124, 0.2893], "charge": 0}, "method": {"name": "r²SCAN+rVV10 supercell, relaxed in a fixed cell", "program": "dft", "known_error": "In 25 pure metals the vacancy's energy was 0.3 eV from the measured one on average and up to 1.1 eV off, and five vacancies other than O's in compounds with a gap were 0.2 to 1.1 eV too low; no alloy or metallic compound was checked, and of magnetic compounds only two oxides, whose O vacancies were 0.3 and 0.9 eV too high."}, "notes": ["It is in a supercell of 160 atoms that repeats every 10.1 Å.", "Only the neutral defect was calculated, though in a crystal with a gap a charged one may cost less.", "An element's sites are numbered in the order in which the structure lists them.", "The remaining notes are on the crystal's structure and ground state.", "The gap in r²SCAN+rVV10 is typically 20 to 30% too narrow, by our tests."], "caution": "Some of these results are doubtful; see the notes after them.", "structure": {"cell": {"a": 10.053, "b": 20.693, "c": 7.569, "beta": 107.81}, "sites": [["N", "4e", 0, 0.2457, 0.25], ["H", "4e", 0, 0.8518, 0.25], ["H", "8f", 0.0226, 0.256, 0.5958], ["H", "8f", 0.0243, 0.453, 0.5953], ["H", "8f", 0.1355, 0.4135, 0.9135], ["H", "8f", 0.1364, 0.2963, 0.9134], ["H", "8f", 0.2048, 0.0295, 0.2151], ["H", "8f", 0.2142, 0.2413, 0.3188], ["H", "8f", 0.2253, 0.1223, 0.3326], ["Cd", "4e", 0, 0.3556, 0.25], ["C", "4e", 0, 0.0396, 0.25], ["C", "4e", 0, 0.1105, 0.25], ["C", "4e", 0, 0.9041, 0.25], ["C", "8f", 0.0213, 0.4118, 0.8545], ["C", "8f", 0.0222, 0.2976, 0.8542], ["C", "8f", 0.1146, 0.0051, 0.2326], ["C", "8f", 0.1157, 0.0621, 0.7342], ["C", "8f", 0.12, 0.2124, 0.2893], ["C", "8f", 0.1244, 0.1458, 0.2925], ["C", "8f", 0.2428, 0.0969, 0.7223], ["O", "8f", 0.0298, 0.3545, 0.5799], ["O", "8f", 0.1619, 0.4363, 0.3128], ["O", "8f", 0.2464, 0.3433, 0.2469]], "relaxed_in": "r²SCAN+rVV10", "starting_structure": "a measured one from the Crystallography Open Database"}, "values": {"formation_energy_with_its_atom_put_in_its_element_eV": 0.56, "element_as": "graphite (space group P6_3/mmc)", "change_of_net_moment_muB": 0.0}, "ground_state": {"method": "r²SCAN+rVV10", "program": "dft", "energy_above_hull_meV_per_atom": 193, "magnetic_order": "none"}, "notes_on_the_results": {"notes": ["Of the sites that DFT relaxed, the cheapest is C8. With no atom moved, it would take 8.55 eV in a run without spin, and perhaps far less with spin.", "Relaxing moves the nearest atom, H, by 0.10 Å inwards. That counts only the distance from the site, and the whole move is up to 0.70 Å. The distances that shorten by 0.4 Å or more, to under 3.6 Å, are 1 C–N from 2.39 to 1.36 Å, 1 H–N from 2.06 to 1.01 Å, 1 Cd–H from 3.13 to 2.45 Å, 1 C–C from 2.72 to 2.24 Å, 1 C–N from 2.80 to 2.23 Å, 1 C–H from 3.26 to 2.14 Å and 16 more, which may include new bonds. Further out, 1 N, 1 H and 1 C move by 0.6 to 1.1 Å.", "The crystal's gap in r²SCAN+rVV10 is 3.35 eV, and the vacancy leaves 2.0 electrons in it, about 0.8 eV above the valence band. Further filled levels lie up to about 0.1 eV above the valence band.", "A learned potential (PET-OMat) gave DFT its first guesses. It also pushed the atoms around this vacancy to look for other minima, and the lowest that it reached in that way led DFT to the form that counts. Such a search can miss a still lower one. Also relaxed: C8 from its first guess, 0.08 eV higher (its largest move is H's 1.88 Å and its shortest new contact is C–H at 1.10 Å); C5, 0.20 eV higher (its largest move is H's 1.97 Å and its shortest new contact is H–H at 0.75 Å); C4, 0.40 eV higher (its largest move is H's 2.44 Å and its shortest new contact is H–H at 0.75 Å). Further sites were relaxed only with that potential, which puts C6, C3, C9 and 3 more higher, though it can misrank them, but can't rule out C7.", "The crystal lies above a mixture that has elemental C, so C's chemical potential in it may be above the element's, which would raise the energy by as much."]}, "run_times": {"this_property": ["Choice of a supercell: 1 s on 16 vCPUs (AMD EPYC).", "The learned potential PET-OMat, relaxations of a supercell with a vacancy (159 atoms, 10 defect positions): 21 min on 16 vCPUs (AMD EPYC).", "r²SCAN+rVV10 relaxation in a fixed cell, 9 runs (5 k-points): from 41 s (159 atoms, 9 steps) to 1.8 min (159 atoms, 19 steps) on 16 vCPUs (AMD EPYC), summing to 10 min.", "r²SCAN+rVV10 single point, 23 runs: from 8 s (80 atoms, 10 k-points) to 53 s (159 atoms, 5 k-points, spin-polarised) on 16 vCPUs (AMD EPYC), summing to 14 min.", "Together these used 12 vCPU-hours.", "Its runs, timed or not, include those on the perfect crystal, but not any shared ones behind its element's energy."]}}